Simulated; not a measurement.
{"material": "amorphous B₄₁N₃₇H₂₂ at 2.014 g/cm³", "family": "covalent amorphous films", "design": {"base": "B", "second": "N", "second_percent": 37, "third": "H", "third_percent": 22, "fourth": null, "fourth_percent": 0, "packing": 66}, "nominal_atomic_percent": {"B": 41.0, "H": 22.0, "N": 37.0}, "method": "Learned potentials (NEPs) cooled 6 melts of about 118 atoms (starting temperature 3900 to 4000 K) at 8.8 to 140 K/ps, at the design's density. Of several coolings of each, the amorphous one of lowest energy was annealed by the learned potential PET-MAD. The amorphous ones were 5 from NEP89. r²SCAN+rVV10 then relaxed each glass's atoms at 0 K. Springs hindered gas molecules from forming while it was hot, and where there is Si they also hinder any O from bonding to C or H. The density is an input. So fast a quench leaves far more dangling bonds than a real film has, and the composition may really crystallise or unmix. VASP then calculated the cells in r²SCAN+rVV10 at one k-point, without spin. A cell counts as relaxed if no force is over 0.15 eV/Å. A learned potential proposes how the ions follow a strain or a field, and directions in which it slides are pinned. That can leave one cell's modulus a fifth too high. The moduli are Voigt's averages, an upper bound. Neighbours are counted within 0.4 Å of the sum of their covalent radii but not across four-membered rings, and their means are over the atoms other than hydrogen. The mean bond length averages each kind of bond's median, and leaves out bonds to hydrogen. The formation energy is from the elements' crystals and molecules, whose runs had their own cutoff and k-meshes, with no correction. The electrons' responses are plain r²SCAN's. The spectrum is of independent electrons on a finer mesh, with the empty bands raised by HSE06's shift. The index is at 633 nm, from ε∞ in a finite field, with that spectrum's dispersion. A defect's absorption can pull a cell's index below √ε∞.", "check_against_measurements": {"summary": "Against measurements on deposited films, at their measured densities, this method's mean error, and its root-mean-square error in a change, were: Young's modulus 15% high and 31% (9 cases, and 4 with no value); index 31% high and 76% (10 cases, and 7 with no value); dielectric constant κ 4% low and 23% (13 cases, and 1 with no value). Over amorphous materials of all sorts, they were 1% high and 2% for 50 bond lengths, and 1% high and 13% for 53 coordination numbers. The index did no better than predicting no change. No formation energy or thermal conductivity was compared.", "properties": {"Young's modulus": {"bar": "missed, with an error in a change of 31%, against a bar of 22% and 143% for predicting no change", "least_change_taken_as_resolved": "37%"}, "dielectric constant κ": {"bar": "missed, with an error in a change of 23%, against a bar of 15% and 40% for predicting no change", "least_change_taken_as_resolved": "27%"}, "mean bond length": {"bar": "missed, with an error in a change of 2.7% among films, against a bar of 2% and 22% for predicting no change", "least_change_taken_as_resolved": "4%"}, "mean coordination number": {"bar": "missed, with an error in a change of 13% (15% among films), against a bar of 10% and 69% for predicting no change", "least_change_taken_as_resolved": "17%"}}, "failed": {"refractive index": "an error in a change of 76%, against a bar of 3.5% and 18% for predicting no change"}}, "caution": "Some of these results are doubtful; see the notes after them.", "density_g_per_cm3": {"mean": 2.014, "standard_error": 0.0, "cells": 5}, "youngs_modulus_gpa": {"mean": 137.593, "standard_error": 5.802, "cells": 5}, "refractive_index": {"mean": 1.956, "standard_error": 0.01, "cells": 2}, "static_dielectric_constant": {"mean": 5.783, "standard_error": 0.032, "cells": 2}, "mean_coordination": {"mean": 3.22, "standard_error": 0.025, "cells": 5}, "mean_bond_length_angstrom": {"mean": 1.472, "standard_error": 0.006, "cells": 5}, "formation_energy_ev_per_atom": {"mean": -0.731, "standard_error": 0.018, "cells": 5}, "pressure_gpa": {"mean": 2.993, "standard_error": 0.553, "cells": 5}, "reuss_lower_bound_on_youngs_modulus_gpa": 98.332, "neighbours": {"B": {"B": {"number": 0.373, "median_distance_angstrom": 1.695}, "H": {"number": 0.315, "median_distance_angstrom": 1.213}, "N": {"number": 2.585, "median_distance_angstrom": 1.455}}, "H": {"B": {"number": 0.585, "median_distance_angstrom": 1.213}, "N": {"number": 0.531, "median_distance_angstrom": 1.018}}, "N": {"B": {"number": 2.845, "median_distance_angstrom": 1.455}, "H": {"number": 0.315, "median_distance_angstrom": 1.018}}}, "notes_on_the_results": {"remarks": ["1 of the 6 melts ended with crystallites or stacked layers, and is left out.", "Cell 1 gave no response to a field. Its gap in r²SCAN is under 0.25 eV, which is too narrow for a finite field.", "HSE06's highest filled and lowest empty levels at Γ, which may be a defect's, lie 0.44, 3.21, 1.01 eV apart in the cells. It puts the six levels on each side of the gap 0.78 eV further apart, on average, than r²SCAN does.", "The cells' own indices are 1.965, 1.946.", "These cells' mean spectrum absorbs at the index's wavelength (α is about 3,000 cm⁻¹), so that figure is the real part."]}, "run_times": ["melt and quenches on learned NEPs in LAMMPS, and an anneal on PET-MAD-S 1.6, 6 runs (118 atoms): 4,817 to 7,214 s each on 4 vCPUs (AMD EPYC).", "r²SCAN+rVV10 relaxation in VASP, 5 runs (118 atoms): 413 to 810 s each on 16 vCPUs (AMD EPYC, Intel Xeon).", "r²SCAN response to a field in VASP, with no result: 67 s on 16 vCPUs (AMD EPYC).", "r²SCAN+rVV10 elastic constants in VASP, 5 runs (118 atoms): 657 to 1,017 s each on 16 vCPUs (AMD EPYC, Intel Xeon).", "HSE06 levels in VASP, 3 runs (118 atoms): 47 to 237 s each on 16 vCPUs (AMD EPYC, Intel Xeon).", "r²SCAN optical spectrum in VASP, 3 runs (118 atoms): 279 to 314 s each on 16 vCPUs (AMD EPYC, Intel Xeon).", "r²SCAN response to a field in VASP, 2 runs (118 atoms): 796 to 971 s each on 16 vCPUs (AMD EPYC).", "r²SCAN+rVV10 force constants in VASP, 2 runs (118 atoms): 446 to 737 s each on 16 vCPUs (AMD EPYC, Intel Xeon).", "r²SCAN response to a field in VASP (again, by damped steps, as the Born charges had missed their sum rule) (118 atoms): 3,257 s on 16 vCPUs (AMD EPYC)."]}